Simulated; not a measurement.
{"formula": "Cr3RuRh4", "space_group": "I4/mmm", "property": "Bader charges", "method": {"name": "r²SCAN, with Bader's analysis of the density", "program": "our DFT code", "known_error": "In our tests on over 100 crystals, our DFT code's and VASP's mean charges of an element differed by 0.01 e in the median, and by about 0.3 e at most, in perchlorates, where our DFT code's match a calculation with all the electrons."}, "notes": ["Sites are numbered by element in the order of the structure's list, and are given only where an element's atoms differ by 0.05 e or more.", "A Bader charge is not an oxidation state: in a salt it's usually smaller, and in an alloy it also counts how the atoms share the space.", "Our own script averages the atoms' charges, and gives any maximum of the density on a bond between two like atoms of a non-metal or metalloid to those atoms.", "Electrons between the atoms, as in an electride, count as an atom's unless the density has a maximum there.", "The remaining notes are on the crystal's structure and ground state.", "r²SCAN puts the magnetic metals Cr, Fe and Co too low in energy beside many of their compounds, so one that has been made can seem unstable, most of all where that element is among its competing phases.", "r²SCAN can give a metal moments that are too large, or that the real one lacks, and can choose the wrong order.", "r²SCAN's large moments on Cr made several metals' volumes over 5% too large in our tests."], "caution": "The crystal's structure or ground state is in some doubt; see the notes after the results.", "structure": {"cell": {"a": 3.805, "c": 15.028}, "sites": [["Cr", "2a", 0, 0, 0], ["Cr", "4e", 0, 0, 0.2494], ["Ru", "2b", 0, 0, 0.5], ["Rh", "8g", 0, 0.5, 0.1246]], "relaxed_in": "r²SCAN", "starting_structure": "a calculated one from the Alexandria database"}, "values": {"mean_charges_e": {"Cr": 0.85, "Ru": -0.08, "Rh": -0.62}, "charges_of_unlike_sites_e": {"Cr1": 0.96, "Cr2": 0.79}, "mean_basin_volumes_Å3": {"Cr": 10.2, "Ru": 14.7, "Rh": 15.9}}, "ground_state": {"method": "r²SCAN", "program": "our DFT code", "energy_above_hull_meV_per_atom": 14, "magnetic_order": "antiferromagnetic"}, "notes_on_the_results": {"notes": ["The remaining notes are on the crystal's structure and ground state.", "The ground state leaves out spin–orbit coupling, which is strong on Ru, and can change or remove the moments, and with them the order and any gap."]}, "run_times": {"this_property": ["Our DFT code, r²SCAN single point with Bader charges (16 atoms, 392 k-points, spin-polarised): 31 s on 16 vCPUs (AMD EPYC)."]}}